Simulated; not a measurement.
{"formula": "Cs2RbAs2Cl9", "space_group": "P-3m1", "property": "refractive index and optical absorption", "method": {"name": "r²SCAN+rVV10 by independent particles, moved to HSE06's gap, without excitons, local fields, phonons or spin–orbit coupling", "program": "dft", "known_error": "In our tests on 54 crystals with direct gaps over 1.2 eV, it missed the refractive index measured below the gap by 3% on average, while Abbe numbers were about a quarter too high, and absorption near the edge was often only half the measured."}, "notes": ["The onsets share the error of HSE06's gap. In our tests on 150 semiconductors to which it gave 1 to 4 eV, HSE06 missed the measured gap by 0.3 eV on average, and was up to about 1 eV too narrow in ionic ones.", "The remaining notes are on the crystal's structure and ground state.", "The gap of a halide in r²SCAN+rVV10 is typically 25 to 35% too narrow, by our tests."], "values": {"refractive_index_at_long_wavelengths": 2.04, "electronic_permittivity": 4.15, "refractive_index_at_589_nm": 2.16, "refractive_index_at_589_nm_by_polarisation": {"across c": 2.16, "along c": 2.15}, "birefringence_at_long_wavelengths": 0.003, "birefringence_at_589_nm": 0.004, "abbe_number": 10, "onset_of_direct_absorption_at_1_per_μm_eV": 3.19, "onset_above_band_gap_eV": 0.03, "onset_of_direct_absorption_at_10_per_μm_eV": 3.46, "direct_absorption_at_589_nm_per_μm": 0, "efficiency_of_an_ideal_solar_cell_0.5_μm_thick_by_direct_absorption_percent": 2.8}, "structure": {"cell": {"a": 7.238, "c": 8.927}, "sites": [["Cs", "2d", "1/3", "2/3", 0.3266], ["Rb", "1a", 0, 0, 0], ["As", "2d", "1/3", "2/3", 0.8136], ["Cl", "3e", 0.5, 0, 0], ["Cl", "6i", 0.1757, 0.8243, 0.6722]], "relaxed_in": "r²SCAN+rVV10", "starting_structure": "a calculated one, made by putting other elements into a structure from the Materials Project or the Crystallography Open Database and relaxing it with the learned potential PET-OMat"}, "ground_state": {"method": "r²SCAN+rVV10", "program": "dft", "energy_above_hull_meV_per_atom": 3, "magnetic_order": "none"}, "notes_on_the_results": {"notes": ["Every transition is moved up by 0.55 eV, which makes the least direct gap 3.16 eV, as in HSE06. That is also its band gap.", "The transition across r²SCAN+rVV10's least direct gap, at Γ, is allowed: its Kane energy 2|p|²/m is 2.08 eV, as a mean over polarisations (0.00 across c and 6.2 along c).", "Some polarisation reaches 1 per μm at 3.16 eV, and at 3.40 eV all of them do, a spread of 0.25 eV. By axis, it is first reached at 3.40 eV across c and 3.16 eV along c.", "Up to 10 eV, the mean ε₂, smoothed by 0.1 eV, has 5 peaks, of which the lowest in energy and the most prominent are 5.6 at 3.9 eV, 3.6 at 4.9 eV, 4.8 at 6.1 eV and 4.6 at 9.7 eV.", "Sunlight (AM1.5G) offers 1.2 mA/cm² above the band gap of 3.16 eV, of which a film 500 nm thick on a mirror, with no reflection at its front, absorbs 1.1. With only the radiative loss of a perfect absorber with that gap, a film's efficiency would be 2.8%."]}, "run_times": {"this_property": ["HSE06 single point with band energies (14 atoms, 36 k-points, bands at 3 k-points): 35 s on 16 vCPUs (Intel Xeon Platinum 8488C).", "r²SCAN+rVV10 single point with independent-particle optics (14 atoms, 4×4×4 k-mesh, 132 bands, k·p interpolation between the k-points): 1.8 min on 4 vCPUs (Intel Xeon).", "r²SCAN+rVV10 single point with independent-particle optics (14 atoms, 4×4×4 k-mesh, 1 k-point for the optics, 31 empty bands): 59 s on 4 vCPUs (Intel Xeon).", "Together these used 20 vCPU-minutes."]}}